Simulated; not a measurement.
{"material": "amorphous SiO₂/largely crystalline HfO₂ with an oxide layer of 75% Th and 25% Sr", "family": "dipole layers between amorphous silica and largely crystalline hafnia", "design": {"dopant": "Sr", "codopant": "Th", "share": 75}, "added_cations_1e14_per_cm2": {"Sr": 1.81, "Th": 5.44}, "method": "Learned potentials made this structure. NEP89 quenched the two films, and PET-MAD relaxed them, and then, with every mass set to 25 u, melted the middle of the stack at 5000 K, held it at 3200 K for 4.5 ps, cooled it to 1400 K in 9 ps and then to 100 K, and relaxed it. r²SCAN at 500 eV (PAW, Γ point, dipole correction) then relaxed it for up to 12 steps, towards 0.12 eV/Å. Atoms tagged 0 stayed where the potentials put them, and those tagged 2 moved as one body. The undoped stacks' and crystalline oxides' values were calculated beforehand in the DFT code, with the same PAW files. A threshold shift is the vacuum step of a blank, which is the same stack with a layer of HfO₂, less this stack's.", "check_against_measurements": "This method missed its check: for six elements, differences between mean shifts were 0.32 V off, where 0.25 was allowed and predicting no change gives 0.44. That supports a large change's direction, and not its size. The other quantities are unchecked. Measured with Sr alone, in other stacks: the most negative of five caps of unknown dose (Kirsch et al., Applied Physics Letters, 2008), whose shifts were 0.25 to 0.6 V in size (Sivasubramani et al., VLSI Symposium 2007). No measured shift was compared for Th.", "limits": "There is no silicon channel, gate metal or fixed charge, and the layer was put at the interface by hand. The potentials have no explicit long-range electrostatics. PET-MAD's energies favour large dipoles more than r²SCAN's do, so it probably exaggerates differences between layers. The slab's free faces can set its gap. The melt's height is fixed by an assumed volume for each oxide, which the added thickness mostly repeats.", "note": "This is one small glass. Its step scatters from glass to glass by 0.6 to 1.2 V, depending on the layer, so only the mean of many is a prediction. A state's shares are as the DFT code divides it among the atoms, and another division would give other shares.", "zero_of_the_shifts": "The blank only adds HfO₂ to HfO₂, which should shift nothing, yet its vacuum step lies 0.26 ± 0.05 V from that of the stack with no layer, for an unknown cause. So the zero of these shifts is unsure by about that much, and those from the blank were mostly more negative than the measured ones.", "threshold_shift_of_all_cells_V": {"mean": -0.555, "standard_error": 0.072, "cells": 128, "mean_from_the_stack_with_no_layer": -0.291}, "r2SCAN": {"vacuum_step_hafnia_less_silica_eV": 0.032, "slab_gap_eV": 3.078, "highest_filled_state_shares": {"Si": 0.0, "O": 0.96, "Hf": 0.04, "Th": 0.0, "Sr": 0.0}, "lowest_empty_state_shares": {"Si": 0.02, "O": 0.21, "Hf": 0.0, "Th": 0.76, "Sr": 0.0}, "threshold_shift_V": -1.505, "largest_force_left_eV_per_angstrom": 0.082, "dopants": {"Sr": {"effective_coordination_number": 6.14, "oxygen_bond_angstrom": 2.585, "share_of_its_oxygens_on_Si": 0.47, "share_of_its_oxygens_on_Hf": 0.67}, "Th": {"effective_coordination_number": 5.87, "oxygen_bond_angstrom": 2.357, "share_of_its_oxygens_on_Si": 0.48, "share_of_its_oxygens_on_Hf": 0.58}}, "Si_O_Si_bridges": 39, "oxygens_on_one_Si": 18, "O_O_bonds": 0}, "structure_from_the_learned_potentials": {"cell_angstrom": [10.5, 10.5, 30.0], "elements": "Si Si O O O O O Si O O Si O O O Si O O O Si O O Si Si O O O O Si O O O O Si O Si O Si O Si O O O O O Si O Si Si Si O O Si Si O O O O O O Si O O O O O Si O Si Si O Si O O O O Hf O Hf Hf Hf O O O O O O Hf Hf Hf O O O Hf Hf Hf O O O O O Hf O O O O Hf Hf O O Hf O Hf O O O Hf Hf O O O Hf Hf O O Hf O Hf Hf O Hf O Hf O O O O O O O O O O O O O O Th O Sr O Th O Th O O O O O Th Th O O Sr O Th O", "tags": "0001110101000000110010010001101100011110110111111000000001011011000101102221221221121121121221121121222211112222121212121211112221221111111122221111111111111111111111", "positions_angstrom": [[7.484, 8.54, 6.414], [7.099, 0.85, 6.402], [1.597, 6.34, 6.071], [7.176, 1.223, 12.365], [7.091, 3.724, 12.182], [6.55, 9.249, 12.334], [4.735, 9.194, 9.08], [3.765, 5.983, 11.578], [6.748, 2.186, 5.536], [9.299, 10.123, 12.119], [2.865, 2.581, 6.539], [6.34, 3.605, 7.646], [8.898, 7.745, 6.46], [1.711, 3.65, 6.102], [1.023, 4.974, 6.713], [5.766, 0.5, 7.302], [8.788, 8.15, 18.41], [4.724, 4.534, 15.616], [5.43, 6.338, 6.177], [4.28, 2.982, 5.899], [9.343, 2.621, 11.409], [6.027, 9.98, 8.552], [9.657, 0.68, 8.232], [2.849, 6.338, 12.907], [5.428, 6.012, 7.792], [2.886, 7.628, 8.028], [1.308, 4.886, 8.315], [5.115, 6.909, 18.906], [0.324, 5.711, 10.659], [9.919, 5.189, 6.521], [6.571, 0.185, 9.927], [0.264, 4.416, 13.435], [6.574, 5.019, 8.429], [10.076, 2.051, 9.027], [5.82, 3.424, 6.106], [1.367, 3.239, 10.49], [6.241, 0.14, 11.558], [1.063, 1.782, 13.673], [1.234, 0.336, 14.527], [6.456, 7.503, 5.748], [5.009, 2.7, 10.471], [8.491, 7.038, 10.5], [7.07, 8.876, 7.962], [10.045, 8.177, 15.558], [8.146, 2.51, 12.498], [6.432, 4.889, 10.028], [0.082, 3.012, 14.192], [5.799, 3.888, 11.169], [10.238, 9.874, 10.875], [3.097, 2.569, 8.138], [2.08, 8.963, 5.942], [1.762, 10.338, 6.773], [2.645, 7.499, 6.424], [8.332, 1.097, 7.422], [2.472, 10.2, 8.216], [7.482, 9.965, 5.602], [10.321, 6.966, 8.472], [2.714, 9.377, 10.43], [4.007, 6.961, 5.734], [10.026, 7.047, 10.093], [4.664, 7.236, 11.198], [2.395, 1.121, 6.018], [9.507, 10.082, 9.407], [2.901, 5.356, 10.363], [0.201, 0.15, 7.102], [9.241, 6.435, 7.351], [7.943, 5.784, 8.042], [0.091, 2.196, 10.53], [3.154, 8.936, 8.95], [0.277, 8.336, 10.785], [1.46, 4.828, 9.905], [5.884, 4.93, 5.45], [5.514, 4.175, 22.534], [5.516, 7.676, 22.527], [8.042, 0.682, 22.728], [7.886, 7.886, 20.353], [8.039, 7.68, 22.725], [4.258, 0.675, 24.111], [6.891, 9.771, 17.399], [9.507, 4.178, 24.123], [2.788, 7.672, 22.718], [7.476, 5.767, 15.936], [4.238, 6.286, 20.156], [0.267, 0.688, 22.53], [6.252, 8.073, 18.978], [1.967, 2.852, 20.765], [4.259, 4.173, 24.117], [3.984, 6.123, 14.701], [0.203, 9.066, 18.912], [5.548, 2.427, 24.491], [7.561, 3.278, 17.703], [0.263, 4.176, 22.54], [9.508, 7.679, 24.112], [6.326, 4.528, 16.719], [0.207, 4.031, 20.291], [3.108, 2.421, 24.546], [2.566, 4.824, 18.593], [5.906, 5.6, 18.309], [0.299, 9.43, 24.474], [1.697, 9.447, 17.626], [1.676, 9.426, 23.007], [0.266, 7.674, 22.529], [2.792, 0.678, 22.721], [3.109, 9.423, 24.532], [9.364, 2.569, 20.424], [8.652, 0.642, 20.534], [3.409, 4.202, 20.361], [7.439, 8.454, 15.961], [8.358, 5.934, 24.545], [9.511, 0.679, 24.115], [5.518, 0.686, 22.532], [1.672, 2.426, 23.02], [8.953, 2.534, 13.918], [5.547, 9.426, 24.479], [7.012, 2.074, 20.962], [6.924, 5.928, 23.016], [3.328, 9.365, 16.63], [8.039, 4.179, 22.737], [10.056, 5.668, 15.957], [3.109, 5.928, 24.543], [2.311, 6.93, 19.426], [6.926, 9.43, 23.015], [3.866, 7.554, 18.044], [1.672, 5.646, 20.871], [8.798, 7.089, 16.645], [0.178, 3.562, 18.291], [4.256, 7.673, 24.106], [1.671, 5.923, 23.019], [8.36, 9.429, 24.543], [1.078, 4.935, 17.079], [0.298, 5.93, 24.491], [6.924, 2.429, 23.022], [10.143, 0.484, 18.86], [7.019, 9.582, 20.945], [4.931, 3.23, 19.704], [9.227, 5.297, 19.945], [6.98, 6.141, 20.906], [7.557, 0.521, 18.823], [1.653, 8.615, 20.206], [7.808, 0.516, 16.113], [8.36, 2.428, 24.55], [5.547, 5.927, 24.483], [0.3, 2.425, 24.494], [2.788, 4.174, 22.734], [0.817, 0.744, 10.865], [3.608, 8.005, 15.223], [7.308, 4.073, 19.996], [4.977, 10.225, 17.415], [5.146, 0.788, 20.117], [10.415, 0.433, 15.514], [0.44, 6.566, 14.03], [2.693, 0.21, 15.237], [8.815, 9.618, 14.289], [0.304, 3.16, 15.796], [8.875, 7.39, 13.359], [5.633, 6.775, 13.82], [9.471, 9.218, 20.617], [4.766, 4.764, 12.066], [3.301, 1.369, 10.053], [9.402, 1.853, 17.223], [1.036, 9.499, 13.613], [4.639, 0.441, 11.686], [3.504, 9.004, 12.77], [2.099, 5.644, 15.47], [6.934, 7.009, 12.134], [0.758, 6.776, 18.145]]}, "structure_after_r2SCAN": {"cell_angstrom": [10.5, 10.5, 30.0], "elements": "Si Si O O O O O Si O O Si O O O Si O O O Si O O Si Si O O O O Si O O O O Si O Si O Si O Si O O O O O Si O Si Si Si O O Si Si O O O O O O Si O O O O O Si O Si Si O Si O O O O Hf O Hf Hf Hf O O O O O O Hf Hf Hf O O O Hf Hf Hf O O O O O Hf O O O O Hf Hf O O Hf O Hf O O O Hf Hf O O O Hf Hf O O Hf O Hf Hf O Hf O Hf O O O O O O O O O O O O O O Th O Sr O Th O Th O O O O O Th Th O O Sr O Th O", "tags": "0001110101000000110010010001101100011110110111111000000001011011000101102221221221121121121221121121222211112222121212121211112221221111111122221111111111111111111111", "positions_angstrom": [[7.484, 8.54, 6.414], [7.099, 0.85, 6.402], [1.597, 6.34, 6.071], [7.088, 1.231, 12.359], [7.068, 3.733, 12.199], [6.525, 9.226, 12.268], [4.735, 9.194, 9.08], [3.756, 5.996, 11.447], [6.748, 2.186, 5.536], [9.208, 10.15, 12.063], [2.865, 2.581, 6.539], [6.34, 3.605, 7.646], [8.898, 7.745, 6.46], [1.711, 3.65, 6.102], [1.023, 4.974, 6.713], [5.766, 0.5, 7.302], [8.535, 8.211, 18.23], [4.709, 4.426, 15.198], [5.43, 6.338, 6.177], [4.28, 2.982, 5.899], [9.26, 2.587, 11.367], [6.027, 9.98, 8.552], [9.657, 0.68, 8.232], [2.785, 6.359, 12.719], [5.428, 6.012, 7.792], [2.886, 7.628, 8.028], [1.308, 4.886, 8.315], [4.772, 6.68, 18.784], [0.336, 5.729, 10.661], [9.919, 5.189, 6.521], [6.575, 0.2, 9.91], [0.265, 4.262, 13.262], [6.574, 5.019, 8.429], [10.076, 2.051, 9.027], [5.82, 3.424, 6.106], [1.314, 3.24, 10.499], [6.214, 0.124, 11.532], [1.017, 1.678, 13.59], [1.142, 0.239, 14.458], [6.456, 7.503, 5.748], [4.991, 2.701, 10.502], [8.462, 7.008, 10.424], [7.07, 8.876, 7.962], [10.051, 8.047, 15.372], [8.095, 2.482, 12.489], [6.44, 4.868, 10.023], [0.059, 2.914, 14.097], [5.788, 3.888, 11.175], [10.208, 9.869, 10.884], [3.097, 2.569, 8.138], [2.08, 8.963, 5.942], [1.762, 10.338, 6.773], [2.645, 7.499, 6.424], [8.332, 1.097, 7.422], [2.472, 10.2, 8.216], [7.482, 9.965, 5.602], [10.321, 6.966, 8.472], [2.682, 9.343, 10.42], [4.007, 6.961, 5.734], [10.004, 7.05, 10.083], [4.652, 7.224, 11.013], [2.395, 1.121, 6.018], [9.517, 10.064, 9.385], [2.922, 5.271, 10.274], [0.201, 0.15, 7.102], [9.241, 6.435, 7.351], [7.943, 5.784, 8.042], [0.052, 2.182, 10.545], [3.154, 8.936, 8.95], [0.243, 8.327, 10.796], [1.439, 4.808, 9.899], [5.884, 4.93, 5.45], [4.953, 4.022, 22.278], [4.955, 7.523, 22.271], [7.48, 0.529, 22.472], [7.596, 7.631, 20.176], [7.478, 7.527, 22.469], [3.696, 0.522, 23.855], [6.786, 9.51, 17.282], [8.946, 4.025, 23.867], [2.226, 7.519, 22.462], [7.412, 5.703, 16.126], [3.774, 6.118, 19.983], [-0.294, 0.535, 22.274], [6.033, 7.73, 18.73], [1.367, 2.792, 20.489], [3.698, 4.02, 23.86], [3.851, 6.062, 14.517], [-0.117, 9.115, 18.853], [4.986, 2.274, 24.235], [7.172, 3.09, 17.538], [-0.298, 4.023, 22.284], [8.946, 7.526, 23.856], [6.125, 4.43, 16.517], [-0.341, 4.072, 20.059], [2.547, 2.268, 24.29], [2.213, 4.712, 18.355], [5.371, 5.308, 18.099], [-0.262, 9.277, 24.218], [1.481, 9.195, 17.601], [1.115, 9.273, 22.751], [-0.296, 7.521, 22.273], [2.23, 0.526, 22.464], [2.548, 9.27, 24.276], [8.828, 2.57, 20.119], [8.265, 0.546, 20.405], [2.912, 4.046, 20.174], [7.464, 8.292, 15.818], [7.797, 5.78, 24.288], [8.95, 0.526, 23.858], [4.957, 0.533, 22.276], [1.11, 2.273, 22.764], [8.902, 2.491, 13.9], [4.986, 9.274, 24.222], [6.537, 1.897, 20.716], [6.362, 5.775, 22.76], [3.135, 9.198, 16.587], [7.478, 4.026, 22.481], [9.905, 5.506, 15.603], [2.548, 5.775, 24.286], [1.901, 6.851, 19.168], [6.365, 9.277, 22.759], [3.564, 7.432, 17.934], [1.188, 5.554, 20.596], [8.889, 6.967, 16.583], [-0.344, 3.653, 18.066], [3.695, 7.52, 23.85], [1.11, 5.77, 22.763], [7.799, 9.276, 24.287], [0.867, 4.744, 16.814], [-0.263, 5.777, 24.234], [6.362, 2.276, 22.766], [9.955, 0.52, 18.807], [6.612, 9.376, 20.674], [4.418, 3.018, 19.564], [8.708, 5.461, 19.802], [6.402, 5.98, 20.665], [7.374, 0.408, 18.598], [1.274, 8.477, 20.132], [7.66, 0.337, 15.985], [7.798, 2.275, 24.294], [4.986, 5.774, 24.227], [-0.262, 2.272, 24.237], [2.227, 4.021, 22.478], [0.783, 0.736, 10.868], [3.421, 7.908, 15.14], [6.758, 3.911, 19.806], [4.841, 9.964, 17.322], [4.762, 0.562, 19.822], [10.294, 0.333, 15.409], [0.346, 6.467, 13.82], [2.558, 0.124, 15.247], [8.712, 9.518, 14.255], [0.29, 3.024, 15.701], [8.758, 7.306, 13.216], [5.461, 6.904, 13.698], [9.088, 9.15, 20.484], [4.776, 4.824, 12.029], [3.262, 1.375, 10.078], [9.089, 1.784, 17.143], [1.025, 9.459, 13.466], [4.608, 0.41, 11.647], [3.486, 8.97, 12.769], [1.987, 5.557, 15.284], [6.856, 6.968, 12.05], [0.312, 6.609, 17.878]]}, "run_times": ["melt and quench of 2 cells with the learned potential PET-MAD, 64 runs (166 atoms): 2,112 to 5,669 s each on 4 vCPUs (AMD EPYC, Intel Xeon).", "r²SCAN relaxation, 128 runs (166 atoms): 172 to 1,540 s each on 16 vCPUs (AMD EPYC, Intel Xeon).", "HSE06 single point, 4 runs (166 atoms): 456 to 964 s each on 16 vCPUs (AMD EPYC, Intel Xeon)."]}